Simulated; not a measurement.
{"formula": "RbYPo2", "space_group": "R-3m", "property": "relaxed structure and formation energy", "method": {"name": "r²SCAN+rVV10", "program": "our DFT code", "known_error": "On compounds with a large volume per atom in our tests, it missed measured formation enthalpies by 0.06 eV per atom and volumes by 1.7% on average."}, "notes": ["A learned potential took the relaxation's first steps, and DFT finished it. No distortion of lower symmetry was looked for, except any that an order of spins or orbitals brings, so the crystal may be unstable against one.", "The values with spin–orbit coupling rest on a further run, with no atom moved. All the others leave it out. In our tests on six compounds, our DFT code and VASP differed by 0.01 eV per atom on average in the coupling's effect on the formation energy.", "The hull is built from a list of measured and predicted phases of these elements, in the same method. Most of those were relaxed by a learned potential and then loosely by DFT, which in a few left the potential's cell as it was.", "In our tests the cohesive energies of 22 transition metals missed by 0.4 eV per atom on average, and a compound carries its elements' errors in proportion.", "Without spin–orbit coupling, which lowers free atoms of Tl, Pb, Bi and Po, the cohesive energy is too high.", "The density takes Po's mass number as 209.", "Nearly all the compounds of Po from which the hull is built are copies of like elements' compounds, so a missing competing phase is likelier than usual.", "Polonium has no stable isotope, so this crystal is radioactive.", "Without spin–orbit coupling, the gap in r²SCAN+rVV10 of a compound of Pb, Bi or Po can be far wider than the real one, as it is in PbTe and Bi₂Te₃.", "With spin–orbit coupling a gap in r²SCAN+rVV10 is usually too narrow, so it needn't be nearer the real one than the gap without."], "caution": "Some of these results are doubtful; see the notes after them.", "structure": {"cell": {"a": 4.586, "c": 25.856}, "sites": [["Rb", "3a", 0, 0, 0], ["Y", "3b", 0, 0, 0.5], ["Po", "6c", 0, 0, 0.2349]], "relaxed_in": "r²SCAN+rVV10", "before_relaxation": {"source": "a guess, made by putting other elements into another crystal's structure, with its cell estimated from like compounds, by learned potentials and a fit to DFT's volumes", "space_group": "R-3m", "cell": {"a": 4.592, "c": 26.115}, "sites": [["Rb", "3a", 0, 0, 0], ["Y", "3b", 0, 0, 0.5], ["Po", "6c", 0, 0, 0.2343]]}}, "values": {"formation_energy_eV_per_atom": -1.383, "energy_above_hull_meV_per_atom": 0, "cohesive_energy_eV_per_atom": 3.9, "band_gap_eV": 1.39, "gap_is_direct": false, "least_direct_gap_eV": 2.1, "density_g_per_cm3": 6.26, "volume_Å3_per_atom": 39.25, "magnetic_order": "none", "formation_energy_with_spin_orbit_eV_per_atom": -1.278, "band_gap_with_spin_orbit_eV": 0.6, "least_direct_gap_with_spin_orbit_eV": 1.3, "dimensions_of_bonding": 3, "is_polar": false, "nearest_neighbours_Å": {"Y–Po": 3.18, "Rb–Po": 3.67}, "neighbours": {"Rb": "6 Po at 3.67 Å and 6 Rb at 4.59 Å", "Y": "6 Po at 3.18 Å [octahedron]", "Po": "3 Y at 3.18 Å and 3 Rb at 3.67 Å"}, "lowest_mixture_of_other_formulas": [{"formula": "RbY5Po8", "space_group": "C2/m", "share_of_atoms": 0.7, "formation_energy_eV_per_atom": -1.345, "structure_is_by_analogy": true}, {"formula": "Rb2Po", "space_group": "Pnma", "share_of_atoms": 0.3, "formation_energy_eV_per_atom": -1.068, "structure_is_by_analogy": true}], "energy_above_that_mixture_meV_per_atom": -121}, "notes_on_the_results": {"notes": ["The formation energy is relative to bcc Rb, hcp Y (ferromagnetic in r²SCAN+rVV10, unlike the real metal; the moments lower that metal by about 40 meV per Y atom) and simple cubic Po.", "Another structure of this formula, one built by analogy with a form of RbYTe₂, in space group P6_3/mmc, lies 4 meV per atom above the crystal, which counts as a tie, and has nearly the same volume.", "The relaxed crystal is itself among the listed phases, one built by analogy with a form of RbSmTe₂.", "No moments survive from a start with parallel spins.", "The band gap is indirect, from Γ to the zone-boundary point k = (0, 0.5, 1). The least direct gap lies at Γ. Here k is in the reciprocal axes of the conventional cell."]}, "run_times": {"relaxation_and_ground_state": ["The learned potential PET-MAD, first guess at the structure, which DFT may not use (4 atoms): 10 s on 4 vCPUs (Intel Xeon).", "Our DFT code, r²SCAN+rVV10 single point, 2 runs (4 atoms): 14 s (49 k-points) and 33 s (64 k-points, spin-polarised) on 4 vCPUs (Intel Xeon).", "Our DFT code, r²SCAN+rVV10 relaxation, 2 runs (4 atoms): 55 s (256 k-points, 3 steps) and 1.9 min (64 k-points, 12 steps) on 4 vCPUs (Intel Xeon).", "Our DFT code, r²SCAN+rVV10 single point with band energies, 2 runs (4 atoms, 64 k-points): 11 s (bands at 13 k-points) and 22 s (bands at 48 k-points) on 4 vCPUs (Intel Xeon).", "Our DFT code, r²SCAN+rVV10+SOC single point with band energies (4 atoms, 49 k-points, bands at 9 k-points): 34 s on 4 vCPUs (Intel Xeon).", "Our DFT code, r²SCAN+rVV10+SOC single point with band energies (4 atoms, 49 k-points, with a search for the band edges over many further k-points): 30 s on 16 vCPUs (AMD EPYC).", "Together these used 27 vCPU-minutes."]}}